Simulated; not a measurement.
{"formula": "SrCeAsP", "space_group": "R3m", "property": "orbital make-up of the electronic states", "method": {"name": "r²SCAN+rVV10, with Löwdin's projections of the states", "program": "our DFT code", "known_error": "In our tests on 61 crystals, our DFT code and VASP agreed within 0.05 eV on a centre and 1 point on a share nine times in ten, but another choice of orbitals often changes a share by 10 to 60% of itself, and typically moves a centre by 0.1 eV, or by 0.3 for an early metal's d and 0.7 for a metal's p."}, "notes": ["Our DFT code projects the states on free atoms' orbitals, made orthogonal by Löwdin's method, and our own script averages over energy, so counts and shares are approximate.", "A shell's centre is the mean energy of the middle 80% of its filled states, over all its element's atoms, and its marks are the means around their 10% and 90% points. Its count includes its share of the bonds, so a formally empty shell has one too.", "Energies are from the valence-band top, and states are counted down to −12 eV, or −17 for Ce 5d, As 4s, As 4p and P 3p. A shell may have gaps between its marks, so its centre is a mean and needn't be a level. Weight in a distant band can pull a mark far out, and the centre too.", "The shares of the highest filled and the lowest empty state are means over any states that are degenerate with them. Those within 0.3 eV can differ, since a flatter band nearby can outweigh that state.", "The rest of the states lies in shells that aren't named, such as most elements' outer s, or in no orbital, as between the atoms. Most metals' empty p shells aren't projected on, so their neighbours' counts and shares take in part of that weight.", "The empty d shell of Sr is projected on for the shares, and not for the counts.", "The d shells of Sr and Ce are wide enough to take in part of the neighbours' states, so their weight in the filled states can be too high.", "These states are calculated without spin–orbit coupling, which would split Ce 4f.", "The remaining notes are on the crystal's structure and ground state.", "r²SCAN leaves the 4f electron of trivalent Ce at the Fermi level, which can make an insulator a metal. A partly filled 4f shell has several states in r²SCAN, and a calculation can end in one that is up to 0.1 eV per atom above the lowest."], "caution": "The crystal's structure or ground state is in some doubt; see the notes after the results.", "values": {"filled_shells": {"Ce 5d": {"electrons_per_atom": 2.3, "centre_eV": null, "lower_mark_eV": null, "upper_mark_eV": -0.8}, "Ce 4f": {"electrons_per_atom": 1.0, "centre_eV": -0.48, "lower_mark_eV": -1.3, "upper_mark_eV": -0.2}, "As 4s": {"electrons_per_atom": 1.6, "centre_eV": -9.21, "lower_mark_eV": -9.5, "upper_mark_eV": -8.5}, "As 4p": {"electrons_per_atom": 4.1, "centre_eV": -1.09, "lower_mark_eV": -2.2, "upper_mark_eV": -0.3}, "P 3p": {"electrons_per_atom": 4.1, "centre_eV": -1.27, "lower_mark_eV": -2.3, "upper_mark_eV": -0.4}}, "shares_within_0.3_eV_of_the_valence_band_top_percent": {"As 4p": 33, "Ce 4f": 32, "P 3p": 23, "Sr 4d": 7, "Ce 5d": 4, "the rest": 2}, "shares_within_0.3_eV_of_the_conduction_band_bottom_percent": {"Ce 4f": 96, "Ce 5d": 2, "Sr 4d": 1}, "shares_of_the_highest_filled_state_percent": {"Ce 4f": 53, "As 4p": 28, "P 3p": 18, "the rest": 1}, "shares_of_the_lowest_empty_state_percent": {"Ce 4f": 97, "Sr 4d": 2}}, "structure": {"cell": {"a": 4.253, "c": 20.973}, "sites": [["Sr", "3a", 0, 0, 0], ["Ce", "3a", 0, 0, 0.4961], ["As", "3a", 0, 0, 0.2387], ["P", "3a", 0, 0, 0.759]], "relaxed_in": "r²SCAN+rVV10", "starting_structure": "a calculated one from the Alexandria database"}, "ground_state": {"method": "r²SCAN+rVV10", "program": "our DFT code", "energy_above_hull_meV_per_atom": 7, "magnetic_order": "none"}, "notes_on_the_results": {"notes": ["Part of Ce 5d lies far down, among the s bands, which pull its lower mark down to −8.9 eV, and can pull its centre too, which comes out at −2.23 eV, so neither is given as a value.", "The remaining notes are on the crystal's structure and ground state.", "At its size, the gap in r²SCAN+rVV10 is typically 20 to 40% too narrow, by our tests, and can be under half the real one.", "Its Ce comes out tetravalent, with no moment, which is doubtful in a compound without N, O, F or Cl: in our tests Ce was trivalent in all 30 such compounds that had a gap and a measured structure, though most of their formulas ask for that. So the real crystal, if it exists, may have moments on Ce, and then a narrower gap or none, whatever the method's usual error."]}, "run_times": {"this_property": ["Our DFT code, r²SCAN+rVV10 single point with density of states, 2 runs (4 atoms, 8×8×8 k-mesh, 15×15×15 k-mesh for the density of states): 14 to 15 s each on 16 vCPUs (AMD EPYC).", "Of these, the runs added for the analysis of the shells (methods run: r²SCAN+rVV10) used 3.7 vCPU-minutes.", "Of these, the runs added for the analysis of the band edges (methods run: r²SCAN+rVV10) used 4.0 vCPU-minutes.", "A calculation may also rest on runs that weren't added for it."]}}